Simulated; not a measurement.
{"formula": "Ca2YNbO6", "space_group": "P2_1/c", "property": "Bader charges", "method": {"name": "r²SCAN, with Bader's analysis of the density", "program": "our DFT code", "known_error": "In our tests on over 100 crystals, our DFT code's and VASP's mean charges of an element differed by 0.01 e in the median, and by about 0.3 e at most, in perchlorates, where our DFT code's match a calculation with all the electrons."}, "notes": ["A Bader charge is not an oxidation state: in a salt it's usually smaller, and in an alloy it also counts how the atoms share the space.", "Our own script averages the atoms' charges, and gives any maximum of the density on a bond between two like atoms of a non-metal or metalloid to those atoms.", "The remaining notes are on the crystal's structure and ground state.", "In a wide-gap oxide of Ti, V, Nb, Ta, Mo or W, the gap in r²SCAN is typically 0 to 15% below the measured edge of absorption, by our tests."], "values": {"mean_charges_e": {"Ca": 1.6, "Y": 2.21, "Nb": 2.88, "O": -1.38}, "mean_basin_volumes_Å3": {"Ca": 11.9, "Y": 12.1, "Nb": 8.8, "O": 14.3}}, "structure": {"cell": {"a": 5.582, "b": 5.817, "c": 9.787, "beta": 124.66}, "sites": [["Ca", "4e", 0.2618, 0.0546, 0.7465], ["Y", "2a", 0, 0, 0], ["Nb", "2d", 0.5, 0, 0.5], ["O", "4e", 0.1531, 0.0489, 0.2666], ["O", "4e", 0.2655, 0.6835, 0.0548], ["O", "4e", 0.3877, 0.2148, 0.0663]], "relaxed_in": "r²SCAN", "starting_structure": "a calculated one from the Materials Project"}, "ground_state": {"method": "r²SCAN", "program": "our DFT code", "energy_above_hull_meV_per_atom": 10, "magnetic_order": "none"}, "notes_on_the_results": {"notes": ["The remaining notes are on the crystal's structure and ground state.", "An estimate puts this formula's other structure higher. It rests on a stored DFT result in VASP's r²SCAN, shifted by a fit to the scale of our DFT code's r²SCAN. Only the shift depends on a structure that a learned potential relaxed."]}, "run_times": {"this_property": ["Our DFT code, r²SCAN single point with Bader charges (20 atoms, 150 k-points): 13 s on 16 vCPUs (AMD EPYC)."]}}